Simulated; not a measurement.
{"formula": "C14H12Ag2N2O4", "space_group": "C2/c", "property": "orbital make-up of the electronic states", "method": {"name": "r²SCAN+rVV10, with Löwdin's projections of the states", "program": "our DFT code", "known_error": "In our tests on 61 crystals, our DFT code and VASP agreed within 0.05 eV on a centre and 1 point on a share nine times in ten, but another choice of orbitals often changes a share by 10 to 60% of itself, and typically moves a centre by 0.1 eV, or by 0.3 for an early metal's d and 0.7 for a metal's p."}, "notes": ["Our DFT code projects the states on free atoms' orbitals, made orthogonal by Löwdin's method, and our own script averages over energy, so counts and shares are approximate.", "A shell's centre is the mean energy of the middle 80% of its filled states, over all its element's atoms, and its marks are the means around their 10% and 90% points. Its count includes its share of the bonds, so a formally empty shell has one too.", "Energies are from the valence-band top, and states are counted down to −12 eV. A shell may have gaps between its marks, so its centre is a mean and needn't be a level. Weight in a distant band can pull a mark far out, and the centre too.", "The shares of the highest filled and the lowest empty state are means over any states that are degenerate with them. Those within 0.3 eV can differ, since a flatter band nearby can outweigh that state.", "The rest of the states lies in shells that aren't named, such as most elements' outer s, or in no orbital, as between the atoms. Most metals' empty p shells aren't projected on, so their neighbours' counts and shares take in part of that weight.", "The remaining notes are on the crystal's structure and ground state.", "r²SCAN+rVV10 puts Cu's and Ag's filled d levels too high, so such a compound's gap is typically 0.6 to 1.1 eV too narrow, and can close."], "caution": "Some of these results are doubtful; see the notes after them.", "values": {"filled_shells": {"Ag 4d": {"electrons_per_atom": 9.8, "centre_eV": -2.33, "lower_mark_eV": -3.7, "upper_mark_eV": -0.9}, "C 2p": {"electrons_per_atom": 2.7, "centre_eV": -5.6, "lower_mark_eV": -10.1, "upper_mark_eV": -1.7}, "O 2p": {"electrons_per_atom": 4.7, "centre_eV": -3.96, "lower_mark_eV": -7.7, "upper_mark_eV": -1.1}, "N 2p": {"electrons_per_atom": 3.5, "centre_eV": -5.16, "lower_mark_eV": -10.2, "upper_mark_eV": -1.6}, "H 1s": {"electrons_per_atom": 0.7, "centre_eV": -6.07, "lower_mark_eV": -10.3, "upper_mark_eV": -3.7}}, "shares_within_0.3_eV_of_the_valence_band_top_percent": {"Ag 4d": 49, "O 2p": 25, "C 2p": 12, "N 2p": 8, "H 1s": 1, "the rest": 5}, "shares_within_0.3_eV_of_the_conduction_band_bottom_percent": {"N 2p": 49, "C 2p": 39, "H 1s": 2, "Ag 4d": 2, "O 2p": 1, "the rest": 7}, "shares_of_the_highest_filled_state_percent": {"Ag 4d": 47, "O 2p": 24, "C 2p": 12, "N 2p": 10, "H 1s": 1, "the rest": 6}, "shares_of_the_lowest_empty_state_percent": {"N 2p": 49, "C 2p": 40, "H 1s": 2, "O 2p": 1, "Ag 4d": 1, "the rest": 7}}, "structure": {"cell": {"a": 8.989, "b": 21.737, "c": 7.011, "beta": 105.81}, "sites": [["Ag", "8f", 0.1764, 0.2266, 0.3059], ["C", "8f", 0.0291, 0.1621, 0.8544], ["C", "8f", 0.0295, 0.2676, 0.8519], ["C", "8f", 0.06, 0.103, 0.9645], ["C", "8f", 0.0731, 0.4629, 0.8166], ["C", "8f", 0.0739, 0.4259, 0.3169], ["C", "8f", 0.1455, 0.4818, 0.3832], ["C", "8f", 0.1579, 0.367, 0.3852], ["O", "8f", 0.1594, 0.3275, 0.2538], ["O", "8f", 0.2235, 0.3619, 0.5681], ["N", "8f", 0.0581, 0.2148, 0.9549], ["H", "8f", 0.0463, 0.0762, 0.5586], ["H", "8f", 0.0543, 0.3098, 0.9363], ["H", "8f", 0.109, 0.1108, 0.1228], ["H", "8f", 0.1294, 0.4196, 0.867], ["H", "8f", 0.1406, 0.0753, 0.9084], ["H", "8f", 0.2583, 0.481, 0.49]], "relaxed_in": "r²SCAN+rVV10", "starting_structure": "a measured one from the Crystallography Open Database"}, "ground_state": {"method": "r²SCAN+rVV10", "program": "our DFT code", "energy_above_hull_meV_per_atom": 231, "magnetic_order": "none"}, "notes_on_the_results": {"notes": ["What a shell has below the lowest energy that is counted, as in the 2s bands of N, O and F, is left out, so its count can be short. That limit may run through a band here, so the marks and centres of C 2p, N 2p and H 1s may depend on it.", "The remaining notes are on the crystal's structure and ground state.", "Its volume ends 5% smaller than in the measured structure from which it began. The calculation leaves out thermal and zero-point expansion."]}, "run_times": {"this_property": ["Our DFT code, r²SCAN+rVV10 single point with density of states (68 atoms, 36 k-points, 441-point k-mesh for the density of states): 2.3 min on 16 vCPUs (AMD EPYC)."]}}